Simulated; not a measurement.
{"film": "amorphous Ga–Zn oxide (Ga:Zn = 1:2)", "defect": "one H in an oxygen vacancy", "method": "Plane-wave PAW DFT in VASP 6.6.1, with the potentials In_d, Ga_d_GW, Zn, O and H, at 450 eV, in a periodic amorphous cell of about 72 metal atoms, made self-consistent at the one k-point (¼, ¼, ¼). Each run begins with a rough one in PBEsol, which in a charged cell gives a BRMIX warning, as it starts from neutral atoms. Every run is a single point at a structure that r²SCAN relaxed in our DFT code, in a cell that a learned potential had quenched. A defect's structure is a minimum from a search about one site. It needn't be the lowest there, nor its charge the stable one. The cell has one defect for about 100 O, and a uniform background cancels any charge. Its O are matched to the perfect film's by the least movement, which also names any vacant site, and a distance from the defect is from the nearest of that site and its H. r²SCAN and LAK are meta-GGAs, and HSE06 is a screened hybrid. A shift is a core electron's binding energy, as XPS sees it, less its element's mean in the perfect cell. An initial-state shift has no hole, and is that of the depth of r²SCAN's 1s level, for the metals too. A shift with the hole comes from the cost in total energy of taking an electron from one atom's O 1s, In 3d, Ga 2p or Zn 2p shell and out of the cell, while the valence electrons relax, without spin, and the atoms and the other core electrons are held. That cost less the 1s level's depth is set against its mean over eight O, or two atoms of that metal, drawn at random from the perfect cell, and the difference is added to the initial-state shift. A defect's cell is aligned with the perfect one on the levels of the half of the atoms that lie furthest from the defect. The atoms described are any hydroxyl's O, the nearest metal to any H on metal and, where electrons are trapped, the nearby metal or pair of metals whose spheres gain most s electrons in r²SCAN. Beside an H, those must also match the metals that hold the electrons in our DFT code. If that leaves no O or no metal, the most changed one is added, which is that within 4 Å whose 1s level the defect moves most, up or down. In, Ga and Zn count as bonded to O within 2.65, 2.35 and 2.5 Å, and to H within 2.45, 2.2 and 2.25, and H to O within 1.3.", "film's_making": "The film is modelled by 7 cubic, periodic and stoichiometric cells of 156 atoms, with no surface and no hydrogen of their own. A learned potential cooled each from a melt, at 30 K/ps from 1,900 to 700 K, at no pressure. Most compositions were cooled more slowly, but those like this one then tend to crystallise. 1 more of this film's cells was dropped for beginning to crystallise. r²SCAN relaxed the cells to zero pressure, though a cube keeps a shear stress of about 1 GPa, and aged them: it put a vacancy (neutral, and +2) or a proton at each O, or a hydride beside each metal atom, relaxed, undid that and relaxed again, and kept any form that was over 0.04 eV lower with no O–O or metal–metal bond. A wider search can still find lower ones. A sputtered or ALD film isn't made so, and its structure may differ.", "known_errors": "An initial-state shift can have the wrong sign beside a defect: in our first 450 or so defects, r²SCAN's hole added 0.4 to 1.0 eV at a hydroxyl, and took 0.3 to 1.0 eV from a metal with trapped electrons, 0.2 ± 0.1 from a hydride's metal and 0.1 ± 0.2 from an O beside a vacancy. Beside a charged defect that was alone, with no free carriers, the shifts would be roughly 0.2 eV higher for each positive charge and lower for each negative one, which can be 100% of them, and that isn't added. The few drawn atoms leave the zero of the shifts with a hole unsure by about 0.04 eV, or 8% of a shift of 0.5 eV. In five defects' cells, a cutoff of 600 eV or four k-points moved r²SCAN's shifts by at most 0.01 eV, or 2% of their mean size. Between gases, such shifts were within about 5% of those of PySCF with all electrons, though each metal had only two or three gases. No larger cell was tried, and no second code has repeated a film.", "lab_check": "Against hydroxyls' measured O 1s shifts in eight crystalline hydroxides and oxyhydroxides, r²SCAN's were 14% (0.16 eV) off on average, mostly too small, which passes our bar of 25%. LAK's and HSE06's were 12% off. In amorphous InGaZnO₄, ZnGa₂O₄ and ZnAl₂O₄, seven separations of O 1s from a metal's line, less the same in that metal's own oxide, were 92% (0.23 eV) off in r²SCAN, which misses that bar, though the sources themselves scatter by 0.1 to 0.3 eV. The shifts of metal–metal bonds in GaSe and InSe had the right sign and were 33% too small, but are too few for a test. No shift at a vacancy or a hydride was checked.", "series": "XPS shifts: single H atoms in oxygen vacancies in amorphous Ga–Zn oxide (Ga:Zn = 1:2)", "cell": {"name": "cell 1, site 123", "atoms_with_no_defect": "Ga24 Zn48 O84", "side_Å": 12.56, "film's_density_g/cm³": 5.14}, "charge": "+1", "hydrogen_is": "H on metal", "metals_about_the_vacant_site_in_the_perfect_film": "GaZn3", "atoms_within_4_Å_of_the_defect_or_described_below,_by_their_numbers_in_this_cell,_xyz_in_Å": "the vacant site: 0.19 0.36 0.05; H 155: 0.00 0.00 0.00; Ga 15: 0.63 -1.03 1.16; Zn 33: -1.11 -0.15 -1.29; Zn 59: -0.21 1.74 2.00; O 93: -0.55 -0.03 2.38; O 116: 2.41 -0.31 1.25; O 84: 1.11 -2.44 -0.10; O 94: 0.10 0.28 -2.68; O 133: -2.86 0.31 -0.62; Zn 66: 3.12 1.17 0.22; Zn 42: 1.26 1.75 -2.57; O 77: -1.36 -2.35 -1.62; O 115: 2.39 2.34 -1.07; O 103: -1.95 -2.37 1.30; O 128: -2.03 2.41 1.48; O 86: 1.03 3.08 1.93; Zn 30: -3.17 -0.96 0.83; Ga 23: 0.40 -3.06 -1.65; O 131: 0.69 -2.34 2.57", "atoms": [{"line": "O 1s of atom 103", "is": "the most changed O within 4 Å", "neighbours_(and_how_many_O_each_metal_has)": "Ga at 1.82 Å (4 O), Zn at 1.93 Å (4 O), Zn at 1.93 Å (4 O)", "from_the_defect_Å": 3.33, "in_the_perfect_film": "Ga at 1.81 Å (4 O), Zn at 1.89 Å (4 O), Zn at 1.97 Å (4 O)", "moved_from_there_Å": 0.19, "initial-state_shift_in_r²SCAN_eV": -0.21, "of_which_the_change_from_the_perfect_film_eV": 0.29, "shift_with_the_hole_eV": {"r²SCAN": -0.16, "LAK": -0.14, "HSE06": -0.19}}, {"line": "Ga 2p of atom 15", "is": "the nearest metal to an H on metal", "neighbours": "O at 1.92, 1.93, 1.95 and 1.97 Å; H at 1.68 Å; nearest metal Zn at 2.96 Å", "from_the_defect_Å": 1.68, "in_the_perfect_film": "O at 1.89, 1.90, 1.91, 1.96 and 2.12 Å; nearest metal Zn at 2.83 Å", "moved_from_there_Å": 0.06, "initial-state_shift_in_r²SCAN_eV": 0.15, "of_which_the_change_from_the_perfect_film_eV": 0.0, "shift_with_the_hole_eV": {"r²SCAN": -0.02, "LAK": 0.0, "HSE06": -0.01}}], "other_atoms_within_4_Å": {"columns": "the atom (and its neighbours), its distance from the defect in Å, its initial-state shift in r²SCAN, and the change in that from the perfect film, in eV", "rows": ["Zn 33 (3 O and 1 H, was 4 O) 1.71 0.60 0.37", "Zn 59 (3 O, was 4 O) 2.43 0.47 0.52", "O 93 (Ga2Zn, was Ga2Zn2) 2.45 -0.23 -0.08", "O 116 (GaZn3) 2.61 0.35 0.18", "O 84 (Ga2Zn) 2.68 -0.05 -0.14", "O 94 (Zn3) 2.69 -0.53 0.00", "O 133 (Zn4) 2.94 0.11 0.18", "Zn 66 (4 O) 3.04 0.32 0.05", "Zn 42 (4 O) 3.14 -0.35 -0.10", "O 77 (Ga2Zn2) 3.16 0.78 0.13", "O 115 (Zn4) 3.16 -0.17 0.00", "O 128 (Zn4) 3.35 -0.07 -0.20", "O 86 (Zn3, was Zn4) 3.41 -0.52 -0.17", "Zn 30 (4 O) 3.42 0.11 0.24", "Ga 23 (4 O) 3.49 0.38 -0.02", "O 131 (Ga2Zn2) 3.55 -0.05 -0.07"]}, "initial-state_shifts_in_r²SCAN_of_the_cell's_83_O": {"mean_change_from_the_perfect_film_of_the_11_within_4_Å_eV": 0.01, "greatest_eV": {"here": 1.0, "at_the_same_sites_in_the_perfect_film": 1.04}, "number_over_+0.8_eV": {"here": 3, "at_the_same_sites_in_the_perfect_film": 3}}, "rough_addition_to_the_shifts_beside_the_defect_if_it_were_alone,_with_no_background_or_free_carriers,_as_a_point_charge_in_the_film's_calculated_static_permittivity_eV": 0.25, "mean_seconds_for_one_hole_on_16_vCPUs,_with_the_last_two_starting_from_r²SCAN's_orbitals": {"the start in PBEsol": 190, "r²SCAN": 210, "LAK": 222, "HSE06": 1822}, "run_times": ["r²SCAN ground state, with core levels and field gradients, in VASP, 2 runs (156 atoms): 453 to 458 s each on 16 vCPUs (AMD EPYC, Intel Xeon).", "single points with a core hole in r²SCAN, then LAK, then HSE06, in VASP, 2 runs (156 atoms): 2,391 to 2,498 s each on 16 vCPUs (Intel Xeon).", "LAK ground state, with core levels and field gradients, in VASP (156 atoms): 526 s on 16 vCPUs (Intel Xeon).", "HSE06 ground state, with core levels and field gradients, in VASP (156 atoms): 1,717 s on 16 vCPUs (Intel Xeon)."]}